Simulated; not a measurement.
{"title": "Diffusion of O through Al₃Sc, as an interstitial", "series": ["Light impurities in Al₃Sc, between the sites", "O in intermetallic compounds, between the sites"], "method": "Plane-wave PAW DFT in VASP 6.6.1, in a neutral periodic cell of the ideal crystal, of fixed size, with no spin–orbit coupling. The supercells have no spin, though PBEsol tested the guest's main structures for a moment. The learned potentials PET-OMat-S 1.0 and PET-MAD-S 1.6 proposed structures and shaped the optimiser's steps, and give none of the values. r²SCAN relaxed them with quicker settings: a coarse 2×2×2 k-mesh, a smearing of 0.2 eV, a cutoff of 400 eV, and softer PAW datasets, some with fewer semicore shells. Those also gave the guest's force constants, by central differences with the host held still. Its final energies are single points at 500 eV, with the recommended or harder datasets, on a 5×5×5 mesh in the coarse mesh's density (Harris's energy), extrapolated from a smearing of 0.1 eV to none. For those each structure was given any symmetry that it had within 0.1 Å, and stretched to those datasets' lattice, which was relaxed at 800 eV. r²SCAN+rVV10, PBEsol and RPBE gave single points at those structures on the coarse mesh, stretched to each one's own lattice (for r²SCAN+rVV10 only to first order, by the pressure), and take r²SCAN's correction for the mesh and its force constants. Each relaxed its own gases and elements.", "search": "Between them the potentials found 11 forms and tried 82 paths. r²SCAN's runs on those that could matter numbered 8 for single points, 1 for relaxations and 3 for searches for saddles. Each new saddle that converged was followed down to its ends. Twenty random cases were searched again, harder and from another seed but with the same potentials. They gave no path that was over 0.02 eV (1%) lower. The guest may push out a host atom that stays near, but the crystal has no other defect. In a real film, grain boundaries are often much faster than the lattice.", "definitions": "A migration barrier is the highest saddle of the lowest path found on which the guest can travel without end in those directions, over its lowest form. Directions are on the conventional cell's three axes. The diffusivity is a lone interstitial's, from harmonic transition-state theory for each hop found, summed over the crystal's network of them. It counts only the guest's own vibrations, and leaves out the host's, tunnelling, recrossing, expansion, melting and changes of phase. The theory fails where a barrier is under a few kT, and an error of 0.1 eV is 0.75 decades at 400 °C. The activation energy and D₀ are those of the tangent to ln D against 1/kT. The permeability is the interstitials' steady flux times a film's thickness, with 1 bar of each named gas on one side and no guest on the other. It assumes a dilute solution, surfaces in equilibrium with the gases, and that no compound of the guest forms, so under a reactive gas it's only a coefficient, to be scaled down to the guest's real activity. A relaxation volume is the defect's swelling of the crystal at a fixed shape: the rise in the cell's pressure times its volume, over the bulk modulus for an even scaling of the perfect crystal. A free crystal's can differ much where the crystal is anisotropic or its atoms shift under pressure, and a small one even in sign. The strain energy is roughly what the even swelling would release, and hasn't been taken off.", "known_errors": "The main method was set against measurements of B, C, N or O in compounds: 1 of its activation energies was off by 8% (0.17 eV too high). That had too few cases for a verdict. Any other quantity here is unchecked. In tests, a still finer mesh moved barriers by up to 0.04 eV (3%) in eight cases, harder datasets at 600 eV by up to 0.01 eV (1%) in six, and a self-consistent density by as much in five. The fine mesh's own correction can be 0.2 eV (about 10%), so the path that the coarse one chose may not be quite the lowest. The cell's size wasn't tested. Relaxation volumes come from the coarse mesh, and were up to 12% off for five interstitials, and probably about 20% for copper's vacancy, though one doubtful test gave 50%. A hop that seemed to lie well under the highest had only one single point, which can miss its top.", "host": {"name": "Al₃Sc", "structure": "Cu₃Au type", "space_group": "Pm-3m (221)", "r²SCAN lattice constants, Å": [4.087, 4.087, 4.087], "r²SCAN bulk modulus, under a uniform stretch with no relaxation, GPa": 92, "supercell": "108 sites, about 12 Å or more from their images", "formation energy, eV per atom": {"r²SCAN": -0.49, "r²SCAN+rVV10": -0.49, "PBEsol": -0.47, "RPBE": -0.44}, "r²SCAN mean Bader charges, e": {"Al": -0.42, "Sc": 1.25}}, "traps": "In r²SCAN, the Al vacancy binds this guest by 0.36 eV. In r²SCAN, the Sc vacancy binds this guest by 0.25 eV. Such traps lower the effective diffusivity, but not the steady permeation by interstitials.", "values": {"migration barrier in all three dimensions, eV": {"static": {"r²SCAN": 0.6, "r²SCAN+rVV10": 0.58, "PBEsol": 0.43, "RPBE": 0.53}, "with zero-point energies": {"r²SCAN": 0.56, "r²SCAN+rVV10": 0.54, "PBEsol": 0.4, "RPBE": 0.49}}, "agreement": "r²SCAN, r²SCAN+rVV10, PBEsol and RPBE put the lowest static barrier from 0.43 to 0.60 eV, a spread of 28% of r²SCAN's value.", "diffusivity": {"log₁₀ D, with D in m²/s": {"100 °C": {"r²SCAN": -13.9, "r²SCAN+rVV10": -13.6, "PBEsol": -12.3, "RPBE": -12.9}, "400 °C": {"r²SCAN": -10.4, "r²SCAN+rVV10": -10.3, "PBEsol": -9.7, "RPBE": -10.0}, "800 °C": {"r²SCAN": -8.9, "r²SCAN+rVV10": -8.9, "PBEsol": -8.5, "RPBE": -8.6}}, "activation energy at 400 °C, eV": {"r²SCAN": 0.56, "r²SCAN+rVV10": 0.53, "PBEsol": 0.42, "RPBE": 0.48}, "log₁₀ D₀ at 400 °C, with D₀ in m²/s": {"r²SCAN": -6.3, "r²SCAN+rVV10": -6.3, "PBEsol": -6.5, "RPBE": -6.4}}, "log₁₀ of the permeability, in atoms m⁻¹ s⁻¹": {"under O₂": {"100 °C": {"r²SCAN": 51.5, "r²SCAN+rVV10": 52.8, "PBEsol": 50.8, "RPBE": 44.8}, "400 °C": {"r²SCAN": 36.7, "r²SCAN+rVV10": 37.4, "PBEsol": 36.1, "RPBE": 32.9}, "800 °C": {"r²SCAN": 29.7, "r²SCAN+rVV10": 30.2, "PBEsol": 29.3, "RPBE": 27.3}}, "under H₂O and H₂": {"100 °C": {"r²SCAN": 23.3, "r²SCAN+rVV10": 24.6, "PBEsol": 20.5, "RPBE": 18.0}, "400 °C": {"r²SCAN": 22.1, "r²SCAN+rVV10": 22.8, "PBEsol": 20.4, "RPBE": 19.2}, "800 °C": {"r²SCAN": 21.7, "r²SCAN+rVV10": 22.1, "PBEsol": 20.5, "RPBE": 19.8}}}}, "the lowest form, in r²SCAN": {"form": "The guest lies 1.7 Å from the nearest site, which is one of Al.", "guest's nearest atoms' distances, Å": {"Al": [1.82, 1.82, 1.82], "Sc": [2.14]}, "guest's Bader charge, e": -1.81, "guest's Bader volume, Å³": 12.3, "quanta of the guest's vibrations, meV": [50, 65, 65], "relaxation volume, Å³": 11.5, "strain energy of the fixed cell, eV": 0.02, "atoms around the guest (x y z from it, Å)": "Al 0.91 -1.30 -0.91; Al -1.30 0.91 -0.91; Al 0.91 0.91 1.30; Sc -1.23 -1.23 1.23; Al 0.86 0.86 -2.94; Al 2.94 0.86 -0.86; Al 0.86 2.94 -0.86; Sc -1.20 -1.20 -2.99; Sc 2.99 -1.20 1.20; Sc -1.20 2.99 1.20"}, "the highest saddle for travel in all three dimensions, in r²SCAN": {"on a hop in which": "the guest moves 1.03 Å", "form": "The guest lies 1.63 Å from the nearest site, which is one of Al.", "guest's nearest atoms' distances, Å": {"Al": [1.82, 2.05, 2.05], "Sc": [2.19, 2.19]}, "guest's Bader charge, e": -1.83, "guest's Bader volume, Å³": 12.3, "quanta of the guest's vibrations across the path, meV": [53, 55], "relaxation volume, Å³": 8.0, "strain energy of the fixed cell, eV": 0.01, "atoms around the guest (x y z from it, Å)": "Al 0.00 0.00 1.82; Al 0.00 2.00 -0.47; Al 0.00 -2.00 -0.47; Sc -2.15 0.00 -0.41; Sc 2.15 0.00 -0.41; Al 0.00 0.00 -2.61; Al -2.07 2.05 1.66; Al 2.07 2.05 1.66; Al -2.07 -2.05 1.66; Al 2.07 -2.05 1.66"}, "path": {"about": "These hops can be repeated without end, with any steps between forms that differ by under 0.35 Å, which are taken to have no barrier and aren't listed. Energies here are r²SCAN's with the quicker settings, which can be 0.1 eV or more off, over form A, which is the lowest. A form with no energy wasn't fully relaxed in DFT, and its shape may be a learned potential's.", "forms": {"A": {"energy, eV": 0.0, "form": "The guest lies 1.7 Å from the nearest site, which is one of Al.", "guest's nearest atoms' distances, Å": {"Al": [1.82, 1.82, 1.82], "Sc": [2.14]}}, "B": {"energy, eV": null, "form": "The guest lies 1.52 Å from the nearest site, which is one of Al.", "guest's nearest atoms' distances, Å": {"Al": [1.77, 1.77], "Sc": [2.22, 2.23]}}, "C": {"energy, eV": null, "form": "The guest lies 1.61 Å from the nearest site, which is one of Al.", "guest's nearest atoms' distances, Å": {"Al": [1.82, 1.82], "Sc": [2.18, 2.18]}}}, "hops": [{"from": "A", "to": "B", "in which": "the guest moves 1.1 Å", "top, eV": 0.49}, {"from": "C", "to": "C", "in which": "the guest moves 1.03 Å", "top, eV": 0.62}, {"from": "B", "to": "A", "in which": "the guest moves 1.1 Å", "top, eV": 0.49}]}, "run_times": ["a perfect crystal, relaxed in r²SCAN in VASP, 4 runs (1 to 4 atoms): 45 to 265 s each on 32 vCPUs (AMD EPYC).", "a perfect crystal, relaxed in PBEsol in VASP, 3 runs (1 to 4 atoms): 27 to 106 s each on 32 vCPUs (AMD EPYC).", "a perfect crystal, relaxed in RPBE in VASP, 3 runs (1 to 4 atoms): 27 to 97 s each on 32 vCPUs (AMD EPYC).", "a perfect crystal, relaxed in r²SCAN+rVV10 in VASP, 3 runs (1 to 4 atoms): 52 to 306 s each on 32 vCPUs (AMD EPYC).", "a reference gas, relaxed in r²SCAN in VASP, with its vibrations, 3 runs (2 to 3 atoms): 197 to 478 s each on 16 vCPUs (AMD EPYC).", "a reference gas, relaxed in PBEsol in VASP, with its vibrations, 3 runs (2 to 3 atoms): 195 to 297 s each on 16 vCPUs (AMD EPYC, Intel Xeon).", "a reference gas, relaxed in RPBE in VASP, with its vibrations, 3 runs (2 to 3 atoms): 90 to 297 s each on 16 vCPUs (AMD EPYC, Intel Xeon).", "a reference gas, relaxed in r²SCAN+rVV10 in VASP, with its vibrations, 3 runs (2 to 3 atoms): 550 to 1,077 s each on 16 vCPUs (AMD EPYC).", "single points in r²SCAN and r²SCAN+rVV10 in VASP, with Bader charges by critic2, and r²SCAN's levels on the fine mesh, 5 runs (108 to 109 atoms): 1,642 to 2,756 s each on 32 vCPUs (AMD EPYC, Intel Xeon).", "a PBEsol single point in VASP, on the coarse mesh, 5 runs (108 to 109 atoms): 322 to 510 s each on 16 vCPUs (AMD EPYC, Intel Xeon).", "a RPBE single point in VASP, on the coarse mesh, 5 runs (108 to 109 atoms): 428 to 970 s each on 16 vCPUs (AMD EPYC, Intel Xeon).", "a search for forms and paths with the learned potential PET-OMat-S 1.0, which only proposes structures (109 atoms): 543 s on 8 vCPUs (AMD EPYC).", "a search for forms and paths with the learned potential PET-MAD-S 1.6, which only proposes structures (109 atoms): 1,124 s on 8 vCPUs (AMD EPYC).", "the choice of the next runs, with any further paths from the learned potential PET-OMat-S 1.0, 4 runs: 2 to 3 s each on 4 vCPUs (AMD EPYC, Intel Xeon).", "a r²SCAN single point in VASP, to screen a proposed structure, 8 runs (109 atoms): 584 to 1,400 s each on 16 vCPUs (AMD EPYC, Intel Xeon).", "a r²SCAN relaxation in VASP, with the guest's force constants (109 atoms): 2,148 s on 32 vCPUs (AMD EPYC).", "a r²SCAN search for a saddle in VASP, with the guest's force constants and a descent to its ends, 3 runs (109 atoms): 4,194 to 6,890 s each on 32 vCPUs (AMD EPYC, Intel Xeon).", "PBEsol single points in VASP, with and without spin, 2 runs (109 atoms): 1,317 to 1,640 s each on 16 vCPUs (AMD EPYC)."]}